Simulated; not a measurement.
{"formula": "Ba2CrZrO6", "space_group": "I4/mmm", "property": "orbital make-up of the electronic states", "method": {"name": "r²SCAN+U (U = 1 eV on Cr), with Löwdin's projections of the states", "program": "our DFT code", "known_error": "In our tests on eleven compounds of Cr to Ni, VASP's U, which acts on other orbitals than our DFT code's, gave the d states 1 to 9 points more of the valence edge, in one made the lowest empty state another band's, and moved the d states' centre up by up to 0.4 eV and the anion's p down by up to 0.6 in the five where those were compared, while another choice of orbitals often changes a share by 10 to 60% of itself."}, "notes": ["Our DFT code projects the states on free atoms' orbitals, made orthogonal by Löwdin's method, and our own script averages over energy, so counts and shares are approximate.", "A shell's centre is the mean energy of the middle 80% of its filled states, over all its element's atoms, and its marks are the means around their 10% and 90% points. Its count includes its share of the bonds, so a formally empty shell has one too.", "What a shell has below the lowest energy that is counted, as in the 2s bands of N, O and F, is left out, so its count can be short.", "Energies are from the valence-band top, and states are counted down to −12 eV, or −17 for Ba 5p. A shell may have gaps between its marks, so its centre is a mean and needn't be a level. Weight in a distant band can pull a mark far out, and the centre too.", "The U lowers the filled states of the shell that it acts on and raises the empty ones, so these figures depend on its size.", "The shares of the highest filled and the lowest empty state are means over any states that are degenerate with them. Those within 0.3 eV can differ, since a flatter band nearby can outweigh that state.", "The rest of the states lies in shells that aren't named, such as most elements' outer s, or in no orbital, as between the atoms. Most metals' empty p shells aren't projected on, so their neighbours' counts and shares take in part of that weight.", "The empty d shell of Ba is projected on for the shares, and not for the counts.", "The d shell of Ba is wide enough to take in part of the neighbours' states, so its weight in the filled states can be too high.", "These states are calculated without spin–orbit coupling, which would split Ba 5p.", "The remaining notes are on the crystal's structure and ground state.", "r²SCAN+U can choose the wrong magnetic order, or give one to a crystal that really has none.", "With a U, an order of the d orbitals can distort a crystal far more than it really does."], "caution": "The crystal's structure or ground state is in some doubt; see the notes after the results.", "values": {"filled_shells": {"Ba 5p": {"electrons_per_atom": 5.9, "centre_eV": -10.53, "lower_mark_eV": -10.9, "upper_mark_eV": -8.9}, "Cr 3d": {"electrons_per_atom": 3.9, "centre_eV": -2.95, "lower_mark_eV": -4.5, "upper_mark_eV": -0.2}, "Zr 4d": {"electrons_per_atom": 1.9, "centre_eV": -3.21, "lower_mark_eV": -5.8, "upper_mark_eV": -1.6}, "O 2p": {"electrons_per_atom": 5.1, "centre_eV": -2.27, "lower_mark_eV": -4.3, "upper_mark_eV": -0.7}}, "shares_within_0.3_eV_of_the_valence_band_top_percent": {"O 2p": 54, "Cr 3d": 38, "Ba 5d": 3, "Zr 4d": 1, "the rest": 3}, "shares_within_0.3_eV_of_the_conduction_band_bottom_percent": {"Cr 3d": 68, "O 2p": 17, "Zr 4d": 10, "Ba 5d": 3, "the rest": 2}, "shares_of_the_highest_filled_state_percent": {"O 2p": 59, "Cr 3d": 35, "Ba 5d": 1, "Zr 4d": 1, "the rest": 4}, "shares_of_the_lowest_empty_state_percent": {"Cr 3d": 72, "Zr 4d": 14, "O 2p": 10, "Ba 5d": 3, "the rest": 2}}, "structure": {"cell": {"a": 5.701, "c": 8.201}, "sites": [["Ba", "4d", 0, 0.5, 0.25], ["Cr", "2a", 0, 0, 0], ["Zr", "2b", 0, 0, 0.5], ["O", "4e", 0, 0, 0.2454], ["O", "8h", 0.2379, 0.2379, 0]], "relaxed_in": "r²SCAN+U (U = 1 eV on Cr)", "starting_structure": "a calculated one from the Alexandria database"}, "ground_state": {"method": "r²SCAN+U", "program": "our DFT code", "energy_above_hull_meV_per_atom": 46, "magnetic_order": "antiferromagnetic"}, "notes_on_the_results": {"notes": ["The highest energy at which Ba 5p holds most of the states is −10.21 eV, and the next band begins 5.15 eV above that.", "The remaining notes are on the crystal's structure and ground state.", "The crystal's structure is within 0.1 Å of space group Fm-3m.", "The crystal's relaxation began in space group Fm-3m with 10 atoms in the primitive cell, and didn't keep that symmetry.", "The pattern of the opposed spins is in doubt, since the order that was lowest in rougher runs seems to lack a change of structure by which the ground state gained.", "Against the structure on which the magnetic orders were first compared, the lowest one's relaxation strains the crystal by up to 1.2% and shifts atoms by up to 0.04 Å.", "The electrons with a U may settle in several states, and this is the lowest that a search found in this cell.", "In our tests on oxides of tetravalent or pentavalent Cr, so narrow a gap in r²SCAN with a U was typically a quarter of HSE06's. So it may be several times too narrow, though the only one that we could set against measurement was too wide."]}, "run_times": {"this_property": ["Our DFT code, r²SCAN+U single point with density of states, 2 runs (20 atoms, 100 k-points, 700-point k-mesh for the density of states, spin-polarised): 30 to 39 s each on 16 vCPUs (AMD EPYC).", "Of these, the runs added for the analysis of the shells (methods run: r²SCAN+U) used 8.0 vCPU-minutes.", "Of these, the runs added for the analysis of the band edges (methods run: r²SCAN+U) used 10 vCPU-minutes.", "A calculation may also rest on runs that weren't added for it."]}}